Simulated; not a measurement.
{"formula": "Ru3RhAl4", "space_group": "P4/mmm", "property": "optical response and colour of a metal", "method": {"name": "r²SCAN", "program": "dft", "known_error": "In our tests on 21 metals, its reflectance near 633 nm missed the measured one by 4 percentage points in the median, but by 19 to 28 in copper, TiN and AuAl₂, and in an earlier test by 38 in VN."}, "notes": ["The spectrum is that of independent particles, without local fields or spin–orbit coupling. The free electrons' damping isn't calculated, but taken as 0.1 eV. The transitions between bands are smeared by 0.1 eV, and their lifetimes, which would smooth peaks and dips, are left out.", "A reflectance is a flat surface's at normal incidence, and the colour is that of its mirror reflection in daylight. They and ε are means over polarisations. The film is free-standing and has that mean ε, and the sunlight is AM1.5G. The sphere is far smaller than the wavelength, and a value for a range is a mean over photon energy. The dip is the lowest clear local minimum from 390 to 750 nm, and its place is only rough.", "The lowest plasmon is taken as the first energy at which ε₁ rises through zero with an ε₂ under 2, or under 5 if that zero is sharp. The strongest peak of energy loss can lie far higher. Over 8 eV ε₁ often grazes zero, so the plasmon can be many eV wide, and another zero could have counted. Its energy hasn't been tested against measurement."], "caution": "The crystal's structure or ground state is in some doubt; see the notes after the results.", "structure": {"cell": {"a": 2.978, "c": 11.944}, "sites": [["Ru", "1a", 0, 0, 0], ["Ru", "2g", 0, 0, 0.2499], ["Rh", "1b", 0, 0, 0.5], ["Al", "2h", 0.5, 0.5, 0.1247], ["Al", "2h", 0.5, 0.5, 0.3719]], "relaxed_in": "r²SCAN", "starting_structure": "a calculated one from the Alexandria database"}, "values": {"unscreened_plasma_energy_of_free_electrons_eV": 6.3, "least_unscreened_plasma_energy_over_polarisations_eV": 4.89, "polarisation_of_plasmon_and_onset": "across c", "lowest_plasmon_eV": 23.2, "interband_onset_eV": null, "reflectance_percent": {"450 nm": 39, "550 nm": 34, "633 nm": 43, "650 nm": 48}, "permittivity_at_633_nm": {"ε1": -2.2, "ε2": 6.4}, "dip_in_reflectance": {"wavelength_nm": 530, "reflectance_percent": 34}, "interband_ε2": {"0.5 eV": 60, "0.75 eV": 20, "1 eV": 7.9, "1.25 eV": 6.2, "1.5 eV": 5.6, "2 eV": 5.9, "3 eV": 10, "5 eV": 5.7}, "plasmonic_quality_−ε1/ε2_at_633_nm": 0.35, "colour_CIELAB": {"L*": 66, "a*": 8, "b*": -3, "C*": 8}, "sunlight_absorbed_by_an_opaque_piece_percent": 37, "daylight_through_a_10_nm_film_percent": 49, "width_of_hyperbolic_range_eV": 0.0, "absorption_of_a_small_sphere_in_water_um2_per_um3": {"400 to 700 nm": 23, "700 to 1350 nm": 7.1}, "mean_interband_ε2_from_800_to_2500_nm": 15}, "ground_state": {"method": "r²SCAN", "program": "dft", "energy_above_hull_meV_per_atom": 9, "magnetic_order": "none"}, "notes_on_the_results": {"notes": ["The free electrons' plasma energy is 6.30 eV (6.9 across c and 4.9 along c). The plasmon is given for light polarised across c, where the crystal conducts best. That polarisation's ε₁ first rises through zero at 2.18 eV, but with an ε₂ of 7.3 that is too damped to count as a plasmon. The lowest zero that is sharp, or has little loss, is the plasmon at 23.20 eV.", "Up to 8 eV, the mean ε₂ of the transitions between bands has local peaks of 10 at 2.9 eV and 9.0 at 7.2 eV. For light polarised across c, the ε₂ of the transitions between bands is already over 1 at 0.3 eV, the lowest energy that is looked at, so no onset is given. A clear window, in which it stays under 1 just above the plasmon, is looked for only where the plasmon lies under 5 eV.", "At 633 nm, by axis, ε is −2.8 + 7.3i across c and −1.2 + 4.5i along c. Depending on the polarisation, it reflects 47% across c and 36% along c, a contrast of 11 points.", "Between 0.5 and 5 eV, a small sphere of it in water absorbs with its most prominent peak at 1.88 eV, where its cross-section for each volume is 34 μm² per μm³ and ε is −3.0 + 4.2i for the polarisation that absorbs most. By 5 eV that cross-section has risen further, to 72. The sphere's plasmon needs ε₁ near −3.5 and a small ε₂.", "From 4.62 eV to 4.78 eV, ε₁ is negative for one polarisation and positive for another, and that is the widest of several such stretches. But to count as hyperbolic it has to be larger in size than ε₂ in both, and no such range is 0.05 eV wide. Within that stretch it comes nearest at 4.72 eV, where ε is 0.14 + 6.8i across c and −0.87 + 7.4i along c.", "The remaining notes are on the crystal's structure and ground state.", "Another structure of this formula, one built by analogy with a form of RhIr₃Al₄, in space group I4/mmm, lies 7 meV per atom below the crystal."]}, "run_times": {"this_property": ["r²SCAN single point with independent-particle optics (8 atoms, 600 k-points, 300-point k-mesh for the optics, 94 bands, k·p interpolation between the k-points): 67 s on 4 vCPUs (AMD EPYC)."]}}